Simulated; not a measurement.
{"property": "capture of carriers at a defect's level", "host": "SiGe, ordered as zinc blende (the real alloy is random)", "formula": "SiGe", "space_group": "F-43m", "defect": "Sn on a site of Ge next to an interstitial F", "symbol": "Sn_Ge–F_i", "level": "(0/-1)", "series": ["Capture at the levels of Sn_Ge–F_i in SiGe, ordered as zinc blende (the real alloy is random)", "Capture at the (0/-1) level of Sn_Ge in SiGe, ordered as zinc blende (the real alloy is random), alone and with a neighbouring defect", "Capture at the (0/-1) level of F_i in SiGe, ordered as zinc blende (the real alloy is random), alone and with a neighbouring defect"], "method": "Every value is calculated by DFT, and not measured, in our plane-wave PAW DFT code. Each is under its method's name: the screened hybrid HSE06; DD-r²SCAN, which is r²SCAN with a share of 1/ε∞ = 0.081 of unscreened exact exchange; the middle-range hybrid HISS; or plain r²SCAN, whose gap is too narrow. The cell has 216 sites, on r²SCAN's lattice, with a shifted 2×2×2 k-mesh and smooth cutoffs centred on 510 eV (HSE06 and HISS) and 570 eV (DD-r²SCAN and r²SCAN). The defect's runs and the band edges take large frozen cores for Ge. Each charge's start came from a search of many sites, shapes and spins in r²SCAN and HSE06, on an earlier build. HSE06 relaxed those starts. To find two states that a downhill path joins, one charge's structure is then given the other charge and relaxed. Each method relaxed both states at those spins, and followed each along the line through the minima, with closed shells kept unpolarised. Lower electronic states were searched for at both minima's structures, and not at the other points. The points take a looser SCF tolerance than the default, which moved a test's energy by under 0.2 meV. Where the carrier leaves its orbital on the defect, the difference of the two curves is extended as a straight line. Levels have Kumagai and Oba's correction (Phys. Rev. B 89, 195205), and count from that method's own band edges. Cross-sections follow Alkauskas, Yan and Van de Walle (Phys. Rev. B 90, 075202), on each method's anharmonic curves. All take HSE06's electron–phonon coupling with the bands within 26 meV of the edge, uncorrected for the cell's charge, and a point charge's Sommerfeld factor at HSE06's harmonic mean mass. That analysis is by our own code. There is no spin–orbit coupling, dispersion term, vibrational entropy or narrowing of the gap by vibrations.", "lab_check": {"result": "This kind missed most of the marks that were set before it was compared with measurements. Only its levels passed. The figures are HSE06's, mostly for Si, Ge and GaN, and no gate oxide or silicon nitride was checked.", "levels": "Passed in HSE06 and DD-r²SCAN, and missed in the other two. 55 of 57 were found, and missed by 0.13 eV on average (10% of the gap), and by up to 0.67. DD-r²SCAN's missed by 0.13, HISS's by 0.18 and r²SCAN's by 0.28. Differences within a host missed by 0.14 eV, which is 90% of their mean size, though those over 0.2 eV had the right sign in 93% of pairs. The only three in oxides (Ga₂O₃ and ZnO) were all about 0.4 eV too shallow (34 to 71% of their depth). HSE06's gaps of GaN and AlN are 8% too narrow, and the other hybrids' 5 to 16% too wide. Oxides' gaps may be further off.", "relaxation_energies": "Missed. 20 were too large by 0.17 eV on average (53% of the measured mean), as an offset and not a factor, and the other hybrids' were larger still. In GaN about 0.07 eV of that comes from how the measured ones are defined. Changes within a host were good to 28%, and those over 0.1 eV had the right sign in 96% of pairs. Ten phonon energies were 37% too low, largely as they leave out the ions beyond the cell.", "light": "Missed. All 16 energies were too low, by 0.45 eV on average (17%; DD-r²SCAN's missed by 12% and HISS's by 11%) and by up to 1.3 in ZnO, though changes over 0.2 eV within a host all had the right sign. Ten widths in GaN were within 11% on average, but their order was unreliable.", "cross_sections": "Missed badly. 30 of 44 got a value. The 16 that release under three times their relaxation energy were off by a median factor of 10, and by up to 10⁵. The other 14 were off by a median factor of about 6,000, and by up to 10¹⁰ or more, nearly all too low, as were all 7 at attractive centres.", "barriers": "Missed. The cross-sections' own had a value for only 11, which missed by 0.02 eV on average, or as much as their size. Of the 16 classical barriers on the curves, 8 were under 0.1 eV, and the rest were 0.12 to 2.3 eV. So a high barrier or a small cross-section here doesn't show that the real capture is slow."}, "known_error": "A random sample, of 69 levels of 25 defects, was repeated in HSE06 in a cell about twice as large, at one k-point. In gaps over 2 eV the levels moved by 0.3% of the gap on average, the relaxation energies by 1.5% of their mean and the barriers by 5% of theirs. In narrower gaps those were 1.3%, 7% and 27%, the last mostly in a few cases. Cross-sections typically moved under twofold, but at worst by over 10⁵ (in Ge). By the later, fuller set of those repeats, about one in nine distances between the minima, and one in seven Huang–Rhys factors, moved by 10% or more. Searching 26 crossings in all coordinates changed their barriers by about 20% of their mean, and lowered 5 by over 0.1 eV. In a small cell, VASP's HSE06 repeated 172 sums of the two relaxation energies to 0.3% of their mean in the wider gaps, and to 0.5% in the narrower. In one more it ended in another electronic state, and was 55% higher. A barrier that rests on an extended curve is rough. Searching 61 defects again, with three times the random moves, found a lower state at 7 of their 183 stable charges (4%).", "definitions": "Q is the mass-weighted distance along the straight line from the higher charge's minimum (x = 0) to the lower's (x = 1). A charge's relaxation energy is its energy at the other's structure above its own minimum. Its phonon energy is from the cell's curvature along Q about that minimum, and its Huang–Rhys factor counts the phonons in its relaxation. A barrier on the curves is the least classical energy at which the two states meet, with the carrier at its band's edge. Tunnelling or a crossing off the line can make a real activation energy far lower, and a repulsive centre's field adds to it. Marcus's is (released − λ)²/4λ, for the mean relaxation energy λ, where the two are within twofold. A capture is inverted if it releases more than the final charge's relaxation energy. Light's energies are vertical ones, between the level and that band's edge. They're given where they lie in the gap and both charges keep the carrier on the defect, and don't show that it glows. A width is at half height, for a Gaussian. It takes one vibration along the line for all those in the cell, and so is narrower than they would give wherever soft and stiff ones both take part. A cross-section is for direct capture by many phonons alone, into one final structure, and is the coefficient over √(3kT/m), with the density-of-states mass. It leaves out capture through excited or hydrogen-like states, other vibrations, Auger capture and light, so a real one can be far larger. The carrier is taken to be in its band, though many oxides trap holes by themselves. A host's atom between the sites, with an empty site beside it, has sometimes just swung aside by about 1 Å, with its bonds whole. A small v is a vacancy.", "notes_with_values_in_HSE06_unless_they_name_another_method": ["Some of these results are doubtful; see the notes after them."], "band_gap_eV": {"HSE06": 1.09, "DD-r²SCAN": 1.1, "HISS": 1.35, "r²SCAN": 0.77}, "level_above_valence_band_eV": {"HSE06": 0.08, "DD-r²SCAN": 0.09, "HISS": 0.19}, "distance_between_the_minima_u½Å": {"HSE06": 1.51, "DD-r²SCAN": 1.4, "HISS": 1.79}, "longest_move_of_an_atom_Å": {"HSE06": 0.09, "DD-r²SCAN": 0.09, "HISS": 0.12}, "states": [{"charge": 0, "net_spin_μB": 1, "structure_in_HSE06": "One Sn lies on a 4-fold site of Ge, with 4 Si at 2.55 to 2.79 Å. One F lies between the sites, with 1 Si at 1.72 Å. Those two atoms are 4.51 Å apart.", "relaxation_is_a_rough_one_from_an_extended_curve_in": "HSE06, DD-r²SCAN and HISS", "relaxation_energy_eV": {"HSE06": 0.13, "DD-r²SCAN": 0.1, "HISS": 0.17}, "phonon_energy_meV": {"HSE06": 20, "DD-r²SCAN": 20, "HISS": 21}, "Huang_Rhys_factor": {"HSE06": 6.4, "DD-r²SCAN": 4.9, "HISS": 7.9}}, {"charge": -1, "net_spin_μB": 0, "structure_in_HSE06": "One Sn lies on a 4-fold site of Ge, with 4 Si at 2.55 to 2.63 Å. One F lies between the sites, with 1 Si at 1.80 Å. Those two atoms are 4.43 Å apart.", "relaxation_energy_eV": {"HSE06": 0.15, "DD-r²SCAN": 0.13, "HISS": 0.22}, "phonon_energy_meV": {"HSE06": 24, "DD-r²SCAN": 24, "HISS": 25}, "Huang_Rhys_factor": {"HSE06": 6.3, "DD-r²SCAN": 5.4, "HISS": 8.8}}], "electron_capture": {"reaction": "Sn_Ge–F_i(0) + e⁻ → Sn_Ge–F_i(-1)", "centre": "neutral", "energy_released_eV": {"HSE06": 1.02, "DD-r²SCAN": 1.01, "HISS": 1.16}, "barrier_on_the_curves_eV": {"HSE06": 1.22, "DD-r²SCAN": 1.27, "HISS": 1.13}, "Marcus's_barrier_eV": {"HSE06": 1.37, "DD-r²SCAN": 1.75, "HISS": 1.19}, "emitted_light_eV": {"HSE06": 0.87, "DD-r²SCAN": 0.88, "HISS": 0.94}, "its_width_at_0_K_eV": {"HSE06": 0.15, "DD-r²SCAN": 0.14, "HISS": 0.17}, "doubts_on_the_cross_section": "In HSE06 the capture releases over three times its relaxation energy, where one vibration gives far too little, and other routes usually take over.", "direct_multiphonon_cross_section_at_300_K_cm²": {"HSE06": "under 1e-24", "DD-r²SCAN": "under 1e-24", "HISS": "under 1e-24"}, "in_HSE06": {"coupling_eV_per_u½Å": 0.0089, "coupling_taken_at": "Sn_Ge–F_i(0)", "Sommerfeld_factor_at_300_K": 1.0}}, "hole_capture": {"reaction": "Sn_Ge–F_i(-1) + h⁺ → Sn_Ge–F_i(0)", "centre": "attractive", "energy_released_eV": {"HSE06": 0.08, "DD-r²SCAN": 0.09, "HISS": 0.19}, "barrier_rests_on_an_extended_curve_in": "HSE06, DD-r²SCAN and HISS", "barrier_on_the_curves_eV": {"HSE06": 0.01, "DD-r²SCAN": 0.0, "HISS": 0.0}, "Marcus's_barrier_eV": {"HSE06": 0.01, "DD-r²SCAN": 0.0, "HISS": 0.0}, "absorbed_light_that_frees_the_carrier_eV": {"HSE06": 0.23, "DD-r²SCAN": 0.22, "HISS": 0.41}, "doubts_on_the_cross_section": "A value over 9.2e-14 cm² passes what s-wave scattering allows at 300 K, so it only shows that the capture is very fast.", "direct_multiphonon_cross_section_at_300_K_cm²": {"HSE06": 2.7e-13, "DD-r²SCAN": 4.5e-13, "HISS": 7.4e-13}, "its_range_among_the_hybrids_in_decades": 0.4, "in_HSE06": {"coupling_eV_per_u½Å": 0.058, "coupling_taken_at": "Sn_Ge–F_i(0)", "Sommerfeld_factor_at_300_K": 5.4, "coefficient_at_300_K_cm³_per_s": 4.6e-06, "cross_section_cm²": {"150 K": 6.3e-13, "450 K": 1.6e-13}, "its_activation_energy_near_300_K_eV": -0.03}}, "agreement_between_methods": {"the_level_lies": {"in the gap's lower half": "HSE06, DD-r²SCAN and HISS"}, "the_lower_barrier_on_the_curves_is": {"the hole's": "HSE06, DD-r²SCAN and HISS"}, "the_electron's_capture_is": {"inverted": "HSE06, DD-r²SCAN and HISS"}, "the_hole's_capture_is": {"not inverted": "HSE06 and DD-r²SCAN", "inverted": "HISS"}, "range_of_λ_among_the_hybrids_as_percent_of_its_mean": 54}, "atoms_in_HSE06": {"orbital_that_takes_the_carrier": "By Löwdin's projections at x = 0.25 and one k-point, which can make like atoms differ, it has 29% on Sn1 (mostly p) and 9% on Si1 (mostly p), and 10% on the half of the atoms that is furthest from the defect.", "bonds_and_near_distances_that_change_most_Å_from_0_to_-1": ["Si1–Sn1 2.789 → 2.631", "Si1–F1 1.719 → 1.801", "Si2–Ge1 2.442 → 2.416", "Ge3–Si3 2.442 → 2.416", "Ge2–Si4 2.442 → 2.416", "Ge6–Si7 2.408 → 2.389"], "columns": "atom | place at x = 0, in Å from the defect's middle | move to x = 1, in Å | moments at x = 0 and 1, in μB", "nearest_atoms": ["F1 | 1.30 -1.30 -1.30 | 0.01 -0.01 -0.01 | 0.02 0.00", "Sn1 | -1.30 1.30 1.30 | 0.05 -0.05 -0.05 | 0.23 0.00", "Si1 | 0.31 -0.31 -0.31 | -0.04 0.04 0.04 | 0.10 0.00", "Si2 | 0.00 -2.83 -2.83 | 0.00 0.00 0.00 | 0.02 0.00", "Si3 | 2.83 0.00 -2.83 | 0.00 0.00 0.00 | 0.02 0.00", "Si4 | 2.83 -2.83 0.00 | 0.00 0.00 0.00 | 0.02 0.00", "Si5 | 0.13 2.79 2.79 | -0.05 -0.01 -0.01 | 0.03 0.00", "Si6 | -2.79 -0.13 2.79 | 0.01 0.05 -0.01 | 0.03 0.00", "Si7 | -2.79 2.79 -0.13 | 0.01 -0.01 0.05 | 0.03 0.00", "Ge1 | -1.48 -1.45 -1.45 | 0.04 -0.01 -0.01 | 0.03 0.00", "Ge2 | 1.45 -1.45 1.48 | 0.01 -0.01 -0.04 | 0.03 0.00", "Ge3 | 1.45 1.48 -1.45 | 0.01 -0.04 -0.01 | 0.03 0.00", "Ge4 | 1.41 -4.20 -1.41 | 0.00 0.00 0.00 | 0.00 0.00", "Ge5 | 4.20 -1.41 -1.41 | 0.00 0.00 0.00 | 0.00 0.00", "Ge6 | -4.13 4.13 1.35 | -0.01 0.01 0.00 | 0.03 0.00"]}, "curves_in_HSE06": {"columns": "x | Q in u½Å | the cell's energy in eV above its own minimum, of Sn_Ge–F_i(0) | of Sn_Ge–F_i(-1). Brackets mark a point that the curve leaves out, as one charge's electrons are changing their state there or before it, and a dash one that wasn't obtained.", "points": ["-3.94 | -5.97 | 2.651 | (3.899)", "-3.06 | -4.63 | 1.441 | 2.512", "-2.13 | -3.22 | 0.635 | 1.449", "-1.13 | -1.70 | 0.162 | 0.661", "0.00 | 0.00 | 0.000 | 0.149", "0.25 | 0.38 | 0.007 | 0.085", "0.50 | 0.76 | (0.024) | 0.038", "0.75 | 1.14 | (0.034) | 0.010", "1.00 | 1.51 | (0.056) | 0.000", "1.96 | 2.96 | (0.266) | 0.153", "2.87 | 4.34 | (0.742) | 0.636", "3.69 | 5.58 | (1.543) | 1.446", "4.45 | 6.74 | (2.745) | 2.657"]}, "host_crystal": {"primitive_cell_Å": ["2.7734 -2.7734 0.0000", "-2.7734 0.0000 -2.7734", "2.7734 2.7734 0.0000"], "supercell_matrix": [[3, 6, 3], [3, 0, 3], [3, 0, -3]], "nearest_image_Å": 16.6, "means_over_directions_in_HSE06": {"optical_permittivity": 12.37, "static_permittivity": 12.4}, "masses_of_one_band_and_valley_in_HSE06": {"electron": {"density_of_states": 0.33, "harmonic_mean": 0.26}, "hole": {"density_of_states": 0.46, "harmonic_mean": 0.16}}}, "notes_on_the_results": {"notes_with_values_in_HSE06_unless_they_name_another_method": ["Sn_Ge–F_i(0) is never the lowest charge (a negative U), by at least 0.31 eV: +1 and -1 are equal at 0.39 eV from the valence band's edge.", "In r²SCAN a carrier spread over the cell on relaxing, so there are no values."]}, "run_times": ["HSE06 relaxation and search for lower electronic states in our DFT code, 3 runs (217 atoms): 49 to 67 s each on one H100.", "HSE06 in our DFT code: both charges' relaxations, the points of both curves, and the searches for lower electronic states (217 atoms): 730 s on one H100.", "HSE06 relaxation of the perfect supercell, and band edges in the primitive cell, in our DFT code (216 atoms): 23 s on one H200.", "HSE06 electron–phonon couplings with the band edges in our DFT code (217 atoms): 478 s on one H100.", "DD-r²SCAN in our DFT code: both charges' relaxations, the points of both curves, and the searches for lower electronic states (217 atoms): 1,262 s on one H100.", "DD-r²SCAN relaxation of the perfect supercell, and band edges in the primitive cell, in our DFT code (216 atoms): 24 s on one H200.", "HISS in our DFT code: both charges' relaxations, the points of both curves, and the searches for lower electronic states (217 atoms): 689 s on one H100.", "HISS relaxation of the perfect supercell, and band edges in the primitive cell, in our DFT code (216 atoms): 33 s on one H100.", "r²SCAN in our DFT code: both charges' relaxations, the points of both curves, and the searches for lower electronic states (217 atoms): 4,428 s on 32 vCPUs (Intel Xeon 6975P-C).", "r²SCAN relaxation of the perfect supercell, and band edges in the primitive cell, in our DFT code (216 atoms): 63 s on 32 vCPUs (AMD EPYC)."]}